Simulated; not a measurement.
{"formula": "Cu3Cr8SnS16", "space_group": "R3m", "property": "surface energy and work function", "of": {"face": "(1 0 -1 4)", "terminations": ["half a plane of Cr4S8, with CuSn at 1.21 Å, Cr4S8 at 2.46 Å and 2 Cu at 3.70 Å beneath it as cut", "half a plane of Cr4S8, with 2 Cu at 1.23 Å, Cr4S8 at 2.46 Å and CuSn at 3.71 Å beneath it as cut"]}, "method": {"name": "r²SCAN on a slab", "program": "dft", "known_error": "In our r²SCAN tests on four faces of Fe and Ni, work functions were 0.25 to 1.0 eV too low, and Fe's mean surface energy matched measurement; other magnets' are untested."}, "notes": ["The slab was started in the crystal's magnetic order, and no other was tried at the face.", "The surface stress is rough: in our test on one face of a metal, it went from 0.8 to 1.9 N/m with the mesh and the thickness.", "The moments are sizes, for each element's outermost atoms, however deep those lie. Each is within a sphere whose radius is about 0.4 of its atom's shortest bond, so a change in that bond at the face changes the value by that alone.", "The cut leaves half of one plane on each side, and a face that ends in a whole plane can have very different values.", "The cut breaks 8.0 Cr–S (2.35 to 2.47 Å), 3.0 Cu–S (2.28 to 2.33 Å) and 1.0 Sn–S (2.41 Å) bonds per nm², for the two new faces together.", "The slab's two sides differ, so its energy and stress are their means, and any pair of numbers is in the order of the terminations.", "The slab is bare and stoichiometric. A learned potential (PET-OMat) chose its cut and starting positions, from which r²SCAN relaxed it, with its middle held. A reconstruction may have been missed, and no other thickness was tried.", "The values leave out spin–orbit coupling.", "The remaining notes are on the crystal's structure and ground state.", "Without a U, r²SCAN can turn an insulating sulfide or selenide with moments into a metal, as r²SCAN did GaV₄S₈ in our tests, though most such metals had no gap in HSE06 either.", "r²SCAN can give a metal moments that are too large, or that the real one lacks, and can choose the wrong order."], "caution": "The crystal's structure or ground state is in some doubt; see the notes after the results.", "structure": {"cell": {"a": 7.069, "c": 34.46}, "sites": [["Cu", "3a", 0, 0, 0], ["Cu", "3a", 0, 0, 0.1247], ["Cu", "3a", 0, 0, 0.5008], ["Cr", "3a", 0, 0, 0.3168], ["Cr", "3a", 0, 0, 0.8108], ["Cr", "9b", 0.1618, 0.8382, 0.8926], ["Cr", "9b", 0.1627, 0.8373, 0.3982], ["Sn", "3a", 0, 0, 0.6256], ["S", "3a", 0, 0, 0.1909], ["S", "3a", 0, 0, 0.4349], ["S", "3a", 0, 0, 0.6955], ["S", "3a", 0, 0, 0.9323], ["S", "9b", 0.1481, 0.8519, 0.2682], ["S", "9b", 0.1572, 0.8428, 0.7697], ["S", "9b", 0.1772, 0.8228, 0.0233], ["S", "9b", 0.1774, 0.8226, 0.5208]], "relaxed_in": "r²SCAN", "starting_structure": "a guess, made by putting other elements into another crystal's structure, and relaxing or resizing it with learned potentials", "slab": {"atoms": 84, "thickness_A": 15.0, "surface_cell": {"a": 7.07, "b": 14.09, "gamma": 90.0}}}, "values": {"mean_surface_energy_J_per_m2": 0.67, "work_function_eV": [5.53, 5.61], "mean_tensile_surface_stress_averaged_over_directions_N_per_m": 0.9, "outer_atoms_move_out_from_slab_middle_A": [{"S": -0.01, "Cr": -0.23}, {"S": {"least": -0.02, "greatest": 0.09}, "Cr": -0.28}], "moment_within_spheres_of_topmost_atoms_μB": [{"Cr": 2.55}, {"Cr": 2.53}], "their_moment_within_spheres_in_the_crystal_μB": [{"Cr": 2.72}, {"Cr": 2.73}]}, "ground_state": {"method": "r²SCAN", "program": "dft", "energy_above_hull_meV_per_atom": 0, "magnetic_order": "ferromagnetic", "kind_of_order_is_decided_in_this_method": false}, "notes_on_the_results": {"notes": ["Another cut of this face gives 0.63 J/m², as the mean of its two sides.", "The remaining notes are on the crystal's structure and ground state.", "The magnetic order is undecided, since the lowest states are too close to rank with confidence."]}, "run_times": {"this_property": ["The learned potential PET-OMat, first guess at the structure, which DFT may not use (28 atoms): 8 s on 4 vCPUs (Intel Xeon).", "The learned potential PET-OMat, screening and relaxations of candidate slabs, 4 runs: from 79 s (at most 96 atoms, 1 face) to 6.5 min (at most 140 atoms, 5 faces) on 16 vCPUs (AMD EPYC), summing to 15 min.", "r²SCAN relaxation in a fixed cell, 6 runs (spin-polarised, cell with vacuum): from 44 s (28 atoms, 36 k-points, 4 steps) to 7.0 min (56 atoms, 18 k-points, 6 steps) on 16 vCPUs, summing to 28 min.", "r²SCAN single point, 11 runs (spin-polarised): from 37 s (28 atoms, 64 k-points, cell with vacuum) to 9.6 min (56 atoms, 240 k-points) on 16 vCPUs, summing to 61 min.", "Together these used 28 vCPU-hours.", "These runs were for 6 cuts of its faces together."]}}